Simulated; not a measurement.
{"material": "amorphous SiO₂/largely crystalline HfO₂ with an oxide layer of 75% Be and 25% Li", "family": "dipole layers between amorphous silica and largely crystalline hafnia", "design": {"dopant": "Li", "codopant": "Be", "share": 75}, "added_cations_1e14_per_cm2": {"Be": 5.44, "Li": 1.81}, "method": "Learned potentials made this structure. NEP89 quenched the two films, and PET-MAD relaxed them, and then, with every mass set to 25 u, melted the middle of the stack at 5000 K, held it at 3200 K for 4.5 ps, cooled it to 1400 K in 9 ps and then to 100 K, and relaxed it. r²SCAN at 500 eV (PAW, Γ point, dipole correction) then relaxed it for up to 12 steps, towards 0.12 eV/Å. Atoms tagged 0 stayed where the potentials put them, and those tagged 2 moved as one body. The undoped stacks' and crystalline oxides' values were calculated beforehand in the DFT code, with the same PAW files. A threshold shift is the vacuum step of a blank, which is the same stack with a layer of HfO₂, less this stack's.", "check_against_measurements": "This method missed its check: for six elements, differences between mean shifts were 0.32 V off, where 0.25 was allowed and predicting no change gives 0.44. That supports a large change's direction, and not its size. The other quantities are unchecked. No measured shift was compared for Be. No measured shift was compared for Li.", "limits": "There is no silicon channel, gate metal or fixed charge, and the layer was put at the interface by hand. The potentials have no explicit long-range electrostatics. PET-MAD's energies favour large dipoles more than r²SCAN's do, so it probably exaggerates differences between layers. The slab's free faces can set its gap. The melt's height is fixed by an assumed volume for each oxide, which the added thickness mostly repeats.", "note": "This is one small glass. Its step scatters from glass to glass by 0.6 to 1.2 V, depending on the layer, so only the mean of many is a prediction. A state's shares are as the DFT code divides it among the atoms, and another division would give other shares.", "zero_of_the_shifts": "The blank only adds HfO₂ to HfO₂, which should shift nothing, yet its vacuum step lies 0.26 ± 0.05 V from that of the stack with no layer, for an unknown cause. So the zero of these shifts is unsure by about that much, and those from the blank were mostly more negative than the measured ones. This layer's mean shift is negative from the blank and positive from the stack with no layer, so the calculation doesn't show which way it moves a threshold.", "threshold_shift_of_all_cells_V": {"mean": -0.21, "standard_error": 0.079, "cells": 128, "mean_from_the_stack_with_no_layer": 0.055}, "r2SCAN": {"vacuum_step_hafnia_less_silica_eV": -0.389, "slab_gap_eV": 3.875, "highest_filled_state_shares": {"Si": 0.0, "O": 0.94, "Hf": 0.05, "Be": 0.01, "Li": 0.0}, "lowest_empty_state_shares": {"Si": 0.0, "O": 0.38, "Hf": 0.6, "Be": 0.02, "Li": 0.0}, "threshold_shift_V": -0.572, "largest_force_left_eV_per_angstrom": 0.119, "dopants": {"Be": {"effective_coordination_number": 3.55, "oxygen_bond_angstrom": 1.616, "share_of_its_oxygens_on_Si": 0.39, "share_of_its_oxygens_on_Hf": 0.78}, "Li": {"effective_coordination_number": 2.4, "oxygen_bond_angstrom": 1.979, "share_of_its_oxygens_on_Si": 0.6, "share_of_its_oxygens_on_Hf": 0.4}}, "Si_O_Si_bridges": 43, "oxygens_on_one_Si": 10, "O_O_bonds": 0}, "structure_from_the_learned_potentials": {"cell_angstrom": [10.5, 10.5, 27.0], "elements": "Si O Si O O Si Si O Si O O O O Si O Si O O O O Si O Si O O Si Si Si O O O O Si O O Si O O O Si O O O Si O Si O O O O O O O Si Si O O O O O O O Si Si Si O Si O O Si O O Hf Hf Hf Hf Hf O O O Hf Hf O Hf Hf O O O O O O Hf O O O O O O Hf Hf O Hf O O O O O O Hf O O O Hf O Hf O Hf Hf O O O O O Hf O Hf O O O O O Hf Hf O Hf Hf O O O O O O O O Be O Be O O Be O O O Be O Be Be Li Li", "tags": "111100101001000000000101111000010101001010100010101100110001111111110011222122222111221121121212111112121112121222121121221212121221122121112122111111111111111", "positions_angstrom": [[7.125, 4.764, 8.988], [5.748, 2.019, 11.598], [1.754, 1.957, 13.245], [2.495, 1.579, 11.855], [0.617, 8.298, 5.572], [5.634, 7.336, 8.253], [5.569, 3.566, 11.292], [6.863, 6.361, 8.703], [7.999, 9.898, 11.495], [8.092, 10.269, 7.649], [0.619, 5.64, 5.708], [5.03, 7.936, 9.629], [3.835, 1.949, 5.082], [0.667, 4.243, 6.538], [4.625, 6.351, 7.427], [8.202, 0.136, 6.054], [4.425, 3.103, 7.324], [7.179, 9.641, 5.242], [0.771, 4.534, 8.137], [8.822, 2.155, 8.283], [4.677, 1.736, 8.162], [5.794, 4.069, 9.708], [8.435, 2.931, 6.916], [1.717, 0.625, 9.654], [6.606, 4.443, 12.203], [3.3, 4.399, 13.049], [3.038, 0.984, 10.492], [1.352, 7.004, 6.168], [7.817, 1.752, 5.931], [5.42, 7.312, 5.081], [9.778, 3.491, 6.216], [0.169, 9.114, 10.114], [3.579, 0.453, 5.725], [8.319, 1.672, 14.624], [2.006, 3.444, 6.106], [3.751, 8.653, 10.306], [9.753, 10.49, 5.574], [1.272, 7.04, 7.802], [3.169, 7.841, 11.57], [5.799, 8.831, 5.647], [2.619, 8.746, 9.163], [2.869, 7.014, 5.62], [3.839, 0.265, 16.341], [7.788, 0.97, 8.697], [6.238, 1.427, 8.486], [0.658, 9.84, 6.07], [8.243, 4.563, 10.188], [2.009, 0.063, 5.516], [9.992, 6.616, 9.605], [0.725, 9.852, 7.679], [7.938, 0.294, 10.143], [8.938, 0.232, 12.49], [3.978, 0.544, 7.303], [3.627, 3.347, 5.928], [10.014, 7.784, 10.75], [1.926, 3.573, 13.274], [5.976, 8.555, 7.24], [4.214, 4.76, 5.329], [7.401, 4.099, 7.439], [2.852, 5.954, 12.947], [8.579, 8.366, 11.299], [3.849, 2.032, 9.547], [8.226, 4.404, 11.865], [0.865, 5.973, 8.974], [9.126, 1.665, 13.238], [4.035, 4.102, 11.578], [1.292, 9.669, 9.133], [8.906, 5.532, 12.781], [4.566, 9.791, 5.164], [4.319, 6.324, 5.824], [0.221, 1.665, 13.477], [1.93, 5.821, 10.187], [6.934, 4.497, 20.387], [9.522, 2.744, 21.486], [4.271, 9.746, 21.479], [4.412, 2.024, 15.083], [9.524, 9.744, 21.483], [8.375, 0.998, 21.911], [5.525, 6.245, 19.903], [2.804, 6.246, 20.098], [1.688, 4.497, 20.39], [5.454, 6.378, 17.75], [4.082, 4.895, 17.575], [0.023, 6.205, 17.641], [9.521, 6.243, 21.485], [5.565, 4.5, 21.862], [9.46, 1.342, 17.499], [1.577, 4.34, 18.312], [0.315, 7.999, 21.852], [4.344, 3.841, 14.146], [4.24, 1.116, 18.504], [1.688, 7.997, 20.382], [9.026, 9.735, 16.335], [8.374, 4.497, 21.914], [3.62, 8.867, 14.683], [0.314, 4.492, 21.86], [8.772, 2.914, 12.242], [1.398, 8.048, 18.062], [5.162, 9.882, 17.794], [5.778, 9.025, 14.135], [1.518, 1.058, 18.167], [6.937, 7.992, 20.384], [9.34, 6.493, 15.85], [2.801, 2.749, 20.102], [4.149, 8.002, 17.379], [5.265, 7.305, 13.321], [7.914, 8.147, 14.314], [0.276, 2.739, 19.904], [5.064, 3.053, 17.914], [8.055, 6.243, 20.092], [1.79, 5.96, 16.503], [5.522, 2.755, 19.903], [6.938, 0.997, 20.384], [2.801, 9.748, 20.091], [0.148, 9.728, 17.645], [5.564, 0.998, 21.851], [0.17, 2.836, 17.93], [7.807, 0.88, 16.428], [8.375, 7.99, 21.911], [6.017, 2.296, 16.265], [8.05, 2.749, 20.097], [3.124, 8.001, 21.909], [3.313, 2.676, 16.709], [4.272, 2.748, 21.488], [1.49, 9.752, 16.122], [1.685, 0.997, 20.384], [0.416, 7.249, 11.992], [3.124, 0.995, 21.91], [6.422, 6.589, 16.05], [0.273, 9.748, 19.898], [5.565, 7.997, 21.855], [9.647, 7.081, 13.931], [7.944, 7.95, 16.488], [3.124, 4.5, 21.919], [4.273, 6.247, 21.488], [2.335, 7.898, 16.044], [5.524, 9.743, 19.896], [6.813, 0.722, 18.216], [9.595, 4.42, 17.654], [6.479, 4.519, 18.296], [0.28, 6.242, 19.905], [5.255, 0.573, 13.86], [0.315, 0.992, 21.858], [8.047, 9.744, 20.102], [3.847, 7.191, 12.845], [4.025, 10.207, 10.76], [2.591, 4.893, 17.292], [0.887, 7.633, 14.644], [2.589, 1.163, 14.374], [3.044, 1.237, 17.482], [6.681, 8.064, 18.242], [9.42, 7.901, 17.958], [6.425, 9.652, 16.049], [5.754, 0.747, 12.409], [6.52, 9.84, 12.199], [2.809, 10.265, 15.236], [1.933, 6.662, 11.628], [6.273, 5.954, 14.21], [3.315, 4.493, 9.828]]}, "structure_after_r2SCAN": {"cell_angstrom": [10.5, 10.5, 27.0], "elements": "Si O Si O O Si Si O Si O O O O Si O Si O O O O Si O Si O O Si Si Si O O O O Si O O Si O O O Si O O O Si O Si O O O O O O O Si Si O O O O O O O Si Si Si O Si O O Si O O Hf Hf Hf Hf Hf O O O Hf Hf O Hf Hf O O O O O O Hf O O O O O O Hf Hf O Hf O O O O O O Hf O O O Hf O Hf O Hf Hf O O O O O Hf O Hf O O O O O Hf Hf O Hf Hf O O O O O O O O Be O Be O O Be O O O Be O Be Be Li Li", "tags": "111100101001000000000101111000010101001010100010101100110001111111110011222122222111221121121212111112121112121222121121221212121221122121112122111111111111111", "positions_angstrom": [[7.128, 4.769, 8.957], [5.756, 2.042, 11.55], [1.818, 2.065, 13.173], [2.444, 1.768, 11.72], [0.617, 8.298, 5.572], [5.634, 7.336, 8.253], [5.609, 3.598, 11.268], [6.863, 6.361, 8.703], [8.182, 9.885, 11.419], [8.092, 10.269, 7.649], [0.619, 5.64, 5.708], [5.068, 7.966, 9.633], [3.835, 1.949, 5.082], [0.667, 4.243, 6.538], [4.625, 6.351, 7.427], [8.202, 0.136, 6.054], [4.425, 3.103, 7.324], [7.179, 9.641, 5.242], [0.771, 4.534, 8.137], [8.822, 2.155, 8.283], [4.677, 1.736, 8.162], [5.803, 4.087, 9.681], [8.435, 2.931, 6.916], [1.745, 0.632, 9.613], [6.708, 4.435, 12.145], [3.418, 4.527, 13.05], [3.043, 1.037, 10.458], [1.352, 7.004, 6.168], [7.817, 1.752, 5.931], [5.42, 7.312, 5.081], [9.778, 3.491, 6.216], [0.283, 9.063, 10.089], [3.579, 0.453, 5.725], [8.32, 1.66, 14.391], [2.006, 3.444, 6.106], [3.788, 8.7, 10.298], [9.753, 10.49, 5.574], [1.272, 7.04, 7.802], [3.162, 7.948, 11.564], [5.799, 8.831, 5.647], [2.72, 8.791, 9.087], [2.869, 7.014, 5.62], [3.974, 0.176, 16.042], [7.788, 0.97, 8.697], [6.238, 1.427, 8.486], [0.658, 9.84, 6.07], [8.287, 4.541, 10.085], [2.009, 0.063, 5.516], [10.038, 6.56, 9.597], [0.725, 9.852, 7.679], [8.048, 0.314, 10.112], [9.184, 0.195, 12.375], [3.978, 0.544, 7.303], [3.627, 3.347, 5.928], [10.112, 7.742, 10.707], [2.072, 3.658, 13.33], [5.976, 8.555, 7.24], [4.214, 4.76, 5.329], [7.401, 4.099, 7.439], [2.939, 6.07, 12.984], [8.676, 8.336, 11.212], [3.864, 2.072, 9.524], [8.312, 4.36, 11.741], [0.924, 5.954, 8.974], [9.224, 1.666, 13.081], [4.099, 4.19, 11.558], [1.365, 9.666, 9.098], [9.059, 5.46, 12.618], [4.566, 9.791, 5.164], [4.319, 6.324, 5.824], [0.28, 1.836, 13.461], [2.026, 5.845, 10.154], [7.095, 4.485, 20.106], [9.683, 2.732, 21.205], [4.432, 9.734, 21.198], [4.552, 1.981, 14.834], [9.685, 9.731, 21.202], [8.536, 0.985, 21.63], [5.686, 6.232, 19.622], [2.964, 6.234, 19.817], [1.849, 4.485, 20.109], [5.601, 6.338, 17.471], [4.221, 4.877, 17.256], [0.148, 6.167, 17.392], [9.682, 6.23, 21.204], [5.726, 4.487, 21.581], [9.631, 1.333, 17.23], [1.751, 4.322, 18.037], [0.476, 7.986, 21.571], [4.531, 3.935, 14.066], [4.377, 1.081, 18.219], [1.849, 7.985, 20.101], [9.164, 9.721, 16.106], [8.534, 4.485, 21.633], [3.6, 8.702, 14.31], [0.475, 4.48, 21.579], [8.839, 2.846, 12.026], [1.548, 8.036, 17.817], [5.29, 9.857, 17.531], [6.08, 8.949, 13.914], [1.682, 1.02, 17.896], [7.098, 7.979, 20.103], [9.376, 6.41, 15.661], [2.962, 2.736, 19.821], [4.289, 7.99, 17.112], [5.357, 7.336, 13.134], [8.069, 8.199, 14.085], [0.437, 2.727, 19.623], [5.187, 3.027, 17.65], [8.216, 6.23, 19.811], [1.91, 5.928, 16.231], [5.683, 2.742, 19.622], [7.099, 0.984, 20.103], [2.962, 9.735, 19.81], [0.297, 9.733, 17.387], [5.725, 0.986, 21.57], [0.372, 2.811, 17.642], [7.946, 0.861, 16.219], [8.536, 7.977, 21.63], [6.13, 2.254, 16.016], [8.211, 2.736, 19.816], [3.285, 7.988, 21.628], [3.439, 2.612, 16.443], [4.432, 2.736, 21.207], [1.622, 9.749, 15.872], [1.846, 0.984, 20.103], [0.519, 7.224, 11.941], [3.285, 0.983, 21.629], [6.519, 6.642, 15.753], [0.434, 9.736, 19.617], [5.726, 7.985, 21.574], [9.744, 7.03, 13.784], [8.087, 7.95, 16.3], [3.285, 4.488, 21.638], [4.434, 6.235, 21.207], [2.45, 7.866, 15.865], [5.685, 9.73, 19.614], [6.955, 0.73, 17.968], [9.756, 4.377, 17.425], [6.61, 4.504, 17.997], [0.441, 6.23, 19.624], [5.336, 0.467, 13.689], [0.476, 0.979, 21.577], [8.208, 9.732, 19.821], [3.803, 7.557, 13.064], [4.046, 10.27, 10.755], [2.733, 4.886, 17.005], [0.901, 7.643, 14.558], [2.683, 1.139, 14.159], [3.188, 1.176, 17.193], [6.829, 8.028, 17.983], [9.581, 7.883, 17.72], [6.591, 9.641, 15.846], [5.828, 0.712, 12.264], [6.691, 9.853, 12.062], [2.893, 10.222, 14.954], [2.07, 6.706, 11.623], [6.173, 5.792, 13.986], [3.434, 4.555, 9.81]]}, "run_times": ["melt and quench of 2 cells with the learned potential PET-MAD, 64 runs (159 atoms): 2,230 to 5,603 s each on 4 vCPUs (AMD EPYC, Intel Xeon).", "r²SCAN relaxation, 128 runs (159 atoms): 107 to 1,411 s each on 16 vCPUs (AMD EPYC, Intel Xeon).", "HSE06 single point, 4 runs (159 atoms): 487 to 757 s each on 16 vCPUs (AMD EPYC, Intel Xeon)."]}